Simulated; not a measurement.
{"film": "amorphous In–Ga oxide (In:Ga = 2:1)", "defect": "one H in an oxygen vacancy", "method": "Plane-wave PAW DFT in VASP 6.6.1, with the potentials In_d, Ga_d_GW, Zn, O and H, at 450 eV, in a periodic amorphous cell of about 72 metal atoms, made self-consistent at the one k-point (¼, ¼, ¼). Each run begins with a rough one in PBEsol, which in a charged cell gives a BRMIX warning, as it starts from neutral atoms. Every run is a single point at a structure that r²SCAN relaxed in our DFT code, in a cell that a learned potential had quenched. A defect's structure is a minimum from a search about one site. It needn't be the lowest there, nor its charge the stable one. The cell has one defect for about 100 O, and a uniform background cancels any charge. Its O are matched to the perfect film's by the least movement, which also names any vacant site, and a distance from the defect is from the nearest of that site and its H. r²SCAN and LAK are meta-GGAs, and HSE06 is a screened hybrid. A shift is a core electron's binding energy, as XPS sees it, less its element's mean in the perfect cell. An initial-state shift has no hole, and is that of the depth of r²SCAN's 1s level, for the metals too. A shift with the hole comes from the cost in total energy of taking an electron from one atom's O 1s, In 3d, Ga 2p or Zn 2p shell and out of the cell, while the valence electrons relax, without spin, and the atoms and the other core electrons are held. That cost less the 1s level's depth is set against its mean over eight O, or two atoms of that metal, drawn at random from the perfect cell, and the difference is added to the initial-state shift. A defect's cell is aligned with the perfect one on the levels of the half of the atoms that lie furthest from the defect. The atoms described are any hydroxyl's O, the nearest metal to any H on metal and, where electrons are trapped, the nearby metal or pair of metals whose spheres gain most s electrons in r²SCAN. Beside an H, those must also match the metals that hold the electrons in our DFT code. If that leaves no O or no metal, the most changed one is added, which is that within 4 Å whose 1s level the defect moves most, up or down. In, Ga and Zn count as bonded to O within 2.65, 2.35 and 2.5 Å, and to H within 2.45, 2.2 and 2.25, and H to O within 1.3.", "film's_making": "The film is modelled by 8 cubic, periodic and stoichiometric cells of 180 atoms, with no surface and no hydrogen of their own. A learned potential cooled each from a melt, at 10 K/ps from 1,900 to 700 K, at no pressure. r²SCAN relaxed the cells to zero pressure, though a cube keeps a shear stress of about 1 GPa, and aged them: it put a vacancy (neutral, and +2) or a proton at each O, or a hydride beside each metal atom, relaxed, undid that and relaxed again, and kept any form that was over 0.04 eV lower with no O–O or metal–metal bond. A wider search can still find lower ones. A sputtered or ALD film isn't made so, and its structure may differ.", "known_errors": "An initial-state shift can have the wrong sign beside a defect: in our first 450 or so defects, r²SCAN's hole added 0.4 to 1.0 eV at a hydroxyl, and took 0.3 to 1.0 eV from a metal with trapped electrons, 0.2 ± 0.1 from a hydride's metal and 0.1 ± 0.2 from an O beside a vacancy. Beside a charged defect that was alone, with no free carriers, the shifts would be roughly 0.2 eV higher for each positive charge and lower for each negative one, which can be 100% of them, and that isn't added. The few drawn atoms leave the zero of the shifts with a hole unsure by about 0.04 eV, or 8% of a shift of 0.5 eV. In five defects' cells, a cutoff of 600 eV or four k-points moved r²SCAN's shifts by at most 0.01 eV, or 2% of their mean size. Between gases, such shifts were within about 5% of those of PySCF with all electrons, though each metal had only two or three gases. No larger cell was tried, and no second code has repeated a film.", "lab_check": "Against hydroxyls' measured O 1s shifts in eight crystalline hydroxides and oxyhydroxides, r²SCAN's were 14% (0.16 eV) off on average, mostly too small, which passes our bar of 25%. LAK's and HSE06's were 12% off. In amorphous InGaZnO₄, ZnGa₂O₄ and ZnAl₂O₄, seven separations of O 1s from a metal's line, less the same in that metal's own oxide, were 92% (0.23 eV) off in r²SCAN, which misses that bar, though the sources themselves scatter by 0.1 to 0.3 eV. The shifts of metal–metal bonds in GaSe and InSe had the right sign and were 33% too small, but are too few for a test. No shift at a vacancy or a hydride was checked.", "series": "XPS shifts: single H atoms in oxygen vacancies in amorphous In–Ga oxide (In:Ga = 2:1)", "cell": {"name": "cell 7, site 147", "atoms_with_no_defect": "In48 Ga24 O108", "side_Å": 13.21, "film's_density_g/cm³": 6.44}, "charge": "+1", "hydrogen_is": "H on metal", "metals_about_the_vacant_site_in_the_perfect_film": "In2Ga", "atoms_within_4_Å_of_the_defect_or_described_below,_by_their_numbers_in_this_cell,_xyz_in_Å": "the vacant site: 0.28 -0.16 0.12; H 179: 0.00 0.00 0.00; Ga 48: -0.69 1.25 0.84; In 6: 0.35 0.28 -1.98; In 10: 1.77 -1.46 1.48; O 120: -1.16 -0.04 2.21; O 116: -0.21 -2.46 1.16; O 130: -0.36 2.18 -1.35; O 144: 2.46 0.86 -1.28; O 78: 2.00 -2.30 -0.44; O 176: -0.41 -1.63 -2.26; O 118: 0.65 2.48 1.18; O 153: 2.15 0.39 2.31; Ga 55: -1.86 -1.70 1.63; In 12: -0.02 -3.06 -0.81; O 99: -2.97 -0.93 0.32; O 174: -2.32 2.06 0.86; In 4: 2.75 1.78 0.84; O 141: -1.30 0.80 -3.40", "atoms": [{"line": "O 1s of atom 78", "is": "the most changed O within 4 Å", "neighbours_(and_how_many_O_each_metal_has)": "Ga at 1.96 Å (5 O), In at 2.11 Å (5 O), In at 2.19 Å (5 O)", "from_the_defect_Å": 2.8, "in_the_perfect_film": "Ga at 1.92 Å (5 O), In at 2.12 Å (6 O), In at 2.17 Å (5 O)", "moved_from_there_Å": 0.15, "initial-state_shift_in_r²SCAN_eV": -0.16, "of_which_the_change_from_the_perfect_film_eV": 0.39, "shift_with_the_hole_eV": {"r²SCAN": -0.31, "LAK": -0.3, "HSE06": -0.32}}, {"line": "Ga 2p of atom 48", "is": "the nearest metal to an H on metal", "neighbours": "O at 1.82, 1.86 and 1.94 Å; H at 1.66 Å; nearest metal In at 3.16 Å", "from_the_defect_Å": 1.66, "in_the_perfect_film": "O at 1.83, 1.83, 1.87 and 1.94 Å; nearest metal In at 3.20 Å", "moved_from_there_Å": 0.12, "initial-state_shift_in_r²SCAN_eV": 0.55, "of_which_the_change_from_the_perfect_film_eV": 0.51, "shift_with_the_hole_eV": {"r²SCAN": 0.38, "LAK": 0.4, "HSE06": 0.4}}], "other_atoms_within_4_Å": {"columns": "the atom (and its neighbours), its distance from the defect in Å, its initial-state shift in r²SCAN, and the change in that from the perfect film, in eV", "rows": ["In 6 (5 O and 1 H, was 6 O) 2.03 0.42 0.57", "In 10 (5 O, was 6 O) 2.40 0.23 0.31", "O 120 (Ga3) 2.49 0.55 0.10", "O 116 (In3Ga) 2.58 0.48 0.30", "O 130 (In2Ga) 2.59 -0.12 0.30", "O 144 (In3Ga) 2.78 0.90 0.27", "O 176 (In2Ga) 2.82 0.42 0.38", "O 118 (In3Ga) 2.83 0.34 0.17", "O 153 (In3) 2.94 0.00 0.30", "Ga 55 (4 O) 3.00 0.42 0.03", "In 12 (5 O) 3.05 0.24 0.20", "O 99 (InGa2) 3.13 0.69 0.04", "O 174 (InGa2) 3.22 0.13 0.05", "In 4 (6 O) 3.23 0.03 0.03", "O 141 (In3Ga) 3.73 0.05 0.08"]}, "initial-state_shifts_in_r²SCAN_of_the_cell's_107_O": {"mean_change_from_the_perfect_film_of_the_11_within_4_Å_eV": 0.22, "greatest_eV": {"here": 0.91, "at_the_same_sites_in_the_perfect_film": 0.89}, "number_over_+0.8_eV": {"here": 3, "at_the_same_sites_in_the_perfect_film": 3}}, "rough_addition_to_the_shifts_beside_the_defect_if_it_were_alone,_with_no_background_or_free_carriers,_as_a_point_charge_in_the_film's_calculated_static_permittivity_eV": 0.17, "mean_seconds_for_one_hole_on_16_vCPUs,_with_the_last_two_starting_from_r²SCAN's_orbitals": {"the start in PBEsol": 276, "r²SCAN": 432, "LAK": 736, "HSE06": 2464}, "run_times": ["r²SCAN ground state, with core levels and field gradients, in VASP, 2 runs (180 atoms): 745 to 890 s each on 16 vCPUs (AMD EPYC).", "single points with a core hole in r²SCAN, then LAK, then HSE06, in VASP, 2 runs (180 atoms): 3,456 to 4,366 s each on 16 vCPUs (AMD EPYC).", "LAK ground state, with core levels and field gradients, in VASP (180 atoms): 860 s on 16 vCPUs (AMD EPYC).", "HSE06 ground state, with core levels and field gradients, in VASP (180 atoms): 2,171 s on 16 vCPUs (AMD EPYC)."]}